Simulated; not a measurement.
{"formula": "Er2Si2O7", "space_group": "C2/m", "property": "lattice thermal conductivity", "of": {"temperature_K": 600}, "method": {"name": "the phonons' Boltzmann equation with three-phonon, four-phonon and isotope scattering, and wave-like tunnelling between branches, on forces from r²SCAN", "program": "Our DFT code, phono3py 4.13 and FourPhonon 1.3, with our own scripts for the force constants", "known_error": "In our test of r²SCAN near 300 K on 44 crystals that are bonded in three dimensions, it lay typically 13% above single crystals' measured values and 50% above polycrystals', and one in ten was off by a factor of 2."}, "notes": ["The crystal is taken as perfectly ordered, and any mixing of its elements on one kind of site, as in a solid solution, would usually lower the conductivity, and greatly if their masses differ widely.", "The conductivity is a mean over directions, for the perfect lattice as it is at 0 K, whether or not that survives to this temperature.", "The force constants were fitted to the forces in 128 randomly displaced supercells, with Born charges found by perturbation theory in our DFT code with r²SCAN.", "The strongest bonds set the cubic forces' share, which says little of a loosely held atom.", "The carriers' medians are weighted by the heat that each mode carries, and that of the free path needn't be the product of the other two. These medians follow whichever modes still carry the heat, so more scattering can raise them.", "Branches are counted from the lowest at each wavevector.", "The phonons' mesh has 770 wavevectors, and a listed mode's share of the heat is that of all its equivalent wavevectors together. The modes nearest Γ also stand for the longer waves that the mesh misses, so their shares, and those of the lowest frequencies, depend on the mesh. The four-phonon rates are sampled at random, so the lifetime and share of a mode that is scattered mostly that way can be far off.", "Tunnelling between branches is in the conductivity, and is left out of the shares of the heat and of the medians.", "The 4f levels of Er, which scatter phonons and hold heat in a real crystal, are left out.", "An element's sites are numbered in the order in which the structure lists them.", "Wavevectors q are in the reciprocal axes of the conventional cell. After ≡ comes the shortest equivalent one.", "Our tests of these vibrations against measurement had no crystal with a partly filled 4f shell in the core.", "The remaining notes are on the crystal's structure and ground state.", "Er is calculated as trivalent, with its 4f electrons held in the core, so their moment and levels are left out. Its PAW file is pslibrary's, regenerated with an added f projector that was set by agreement with VASP.", "The gap in r²SCAN is usually too narrow, but the 4f levels that are left out, above all Pr's and Tb's, can really lie inside a wide gap, and make the real one narrower still."], "structure": {"cell": {"a": 6.809, "b": 8.89, "c": 4.724, "beta": 101.92}, "sites": [["Er", "4g", 0, 0.3069, 0], ["Si", "4i", 0.2195, 0, 0.4122], ["O", "2c", 0, 0, 0.5], ["O", "4i", 0.3826, 0, 0.7155], ["O", "8j", 0.2366, 0.1505, 0.2209]], "relaxed_in": "r²SCAN", "starting_structure": "a calculated one from the Materials Project"}, "values": {"conductivity_W_per_m_K": 4.0, "conductivity_by_axis_W_per_m_K": {"a": 5.1, "b": 3.0, "c": 3.9}, "principal_conductivities_W_per_m_K": [3.0, 3.8, 5.3], "isotopically_pure_conductivity_W_per_m_K": 4.0, "conductivity_in_100_nm_grains_W_per_m_K": 3.0, "conductivity_by_axis_within_one_100_nm_grain_W_per_m_K": {"a": 4.0, "b": 2.2, "c": 2.9}, "frequency_below_which_heat_is_carried_in_100_nm_grains_cm-1": {"50%": 77, "90%": 412}, "percent_of_heat_by_the_lowest_three_branches_in_100_nm_grains": 64, "lattice_thermal_diffusivity_mm2_per_s": 1.4, "isochoric_heat_capacity_MJ_per_m3_K": 2.88, "heat_carriers": {"median_free_path_nm": 21, "median_speed_km_per_s": 3.1, "median_lifetime_ps": 5.4, "percent_of_heat_capacity_that_carries_half_the_heat": 0.69}, "frequency_below_which_heat_is_carried_cm-1": {"50%": 63, "90%": 335}, "percent_of_heat_by_frequency_cm-1": {"0 to 100": 73, "100 to 200": 14, "200 to 300": 2, "300 to 400": 4, "400 to 500": 2, "500 to 600": 2, "over 600": 3}, "percent_of_heat_by_branch": {"1": 29, "2": 26, "3": 18, "4": 7, "5": 2, "6": 1, "7 to 33": 16}, "modes_that_carry_the_most_heat": [{"branch": 3, "at": "q = (0, 0, 1/11)", "equivalent_wavevectors": 2, "frequency_cm-1": 39, "speed_km_per_s": 5.9, "lifetime_ps": 35, "percent_of_heat": 4.3}, {"branch": 1, "at": "q = (0, 1/5, 1/11)", "equivalent_wavevectors": 4, "frequency_cm-1": 26, "speed_km_per_s": 2.9, "lifetime_ps": 57, "percent_of_heat": 3.2}, {"branch": 1, "at": "q = (1/7, 0, 0)", "equivalent_wavevectors": 2, "frequency_cm-1": 25, "speed_km_per_s": 3.7, "lifetime_ps": 51, "percent_of_heat": 2.7}, {"branch": 1, "at": "q = (1/7, 1/5, −1/11)", "equivalent_wavevectors": 4, "frequency_cm-1": 39, "speed_km_per_s": 4.1, "lifetime_ps": 21, "percent_of_heat": 2.3}, {"branch": 3, "at": "q = (1/7, 0, 0)", "equivalent_wavevectors": 2, "frequency_cm-1": 51, "speed_km_per_s": 7.0, "lifetime_ps": 11, "percent_of_heat": 2.2}, {"branch": 2, "at": "q = (0, 1/5, 0)", "equivalent_wavevectors": 2, "frequency_cm-1": 31, "speed_km_per_s": 4.0, "lifetime_ps": 28, "percent_of_heat": 1.9}, {"branch": 2, "at": "q = (0, 1/5, 1/11)", "equivalent_wavevectors": 4, "frequency_cm-1": 33, "speed_km_per_s": 4.0, "lifetime_ps": 16, "percent_of_heat": 1.8}, {"branch": 1, "at": "q = (1/7, 1/5, 0)", "equivalent_wavevectors": 4, "frequency_cm-1": 29, "speed_km_per_s": 3.1, "lifetime_ps": 28, "percent_of_heat": 1.8}], "heat_capacity_weighted_anharmonic_linewidth_percent_of_frequency": 3.9, "cubic_forces_at_classical_thermal_displacements_percent_of_harmonic": 19, "four_phonon_percent_of_heat_carrying_phonons_scattering": 20, "tunnelling_percent_of_conductivity": 11}, "measured": ["The measured thermal conductivity of the lattice is 4.6 W/(m K), at room temperature, by steady-state thermoreflectance, on a polycrystal (Toher et al., arXiv:2303.02540, 2023).", "Defects scatter too, so a real sample's value tends to lie below a perfect crystal's."], "ground_state": {"method": "r²SCAN", "program": "our DFT code", "energy_above_hull_meV_per_atom": 0, "magnetic_order_without_4f_moments": "none"}, "notes_on_the_results": {"notes": ["The direction of the lowest principal value lies along b.", "The conductivity would be 29% higher without four-phonon scattering, and unchanged in the relaxation-time approximation.", "Our own correction for the longest sound waves, which phono3py's mesh samples poorly, gives 13% of the conductivity.", "The grains' walls are taken to scatter every phonon. The conductivity in grains includes 0.43 W/(m K) of tunnelling, which was calculated again with the walls' scattering added to the modes' widths. The values by axis within one grain include tunnelling.", "Tunnelling isn't calculated again for the mean values without four-phonon scattering and with one isotope of each element, but is held at 0.43 W/(m K).", "By the fitted force constants, the lowest optical mode at Γ is 89 cm⁻¹, moving the atoms mostly along c, with 95% of its kinetic energy on Er; and the lowest mode of the waves that double the cell, at q = (1, 0, 1/2) ≡ (0, 1, 1/2), is 56 cm⁻¹, with 78% of its kinetic energy on Er and 22% on O (13% on O3). A mode can be low because its atoms are heavy, so these shares needn't show which atom is held most loosely.", "A separate calculation of its harmonic spectrum, by frozen waves, found no imaginary mode at its own wavevectors."]}, "run_times": {"this_property": ["Drawing of randomly displaced supercells: 2 s on 4 vCPUs (AMD EPYC).", "Our DFT code, r²SCAN single point, 48 runs: from 7 s (55 atoms, 2×2×2 k-mesh) to 17 s (55 atoms, 12 k-points) on 16 vCPUs, summing to 7.7 min.", "Our DFT code, r²SCAN single point, 84 runs: from 12 s (33 atoms, 2×2×2 k-mesh) to 30 s (55 atoms, 6 k-points) on 4 vCPUs (AMD EPYC), summing to 27 min.", "Our DFT code, r²SCAN DFPT permittivity and Born charges with their ground state (11 atoms, 75 k-points): 48 s on 16 vCPUs (AMD EPYC).", "phono3py and FourPhonon, phonon Boltzmann transport with three-phonon scattering and randomly sampled four-phonon processes, after a fit of force constants to given forces (11 atoms, 770 three-phonon q-points): 6.1 min on 16 vCPUs (AMD EPYC).", "Together these used 5.7 vCPU-hours."]}}